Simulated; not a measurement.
{"step": "Zn(N(CH3)2)(C2H5)* → Zn(C2H5)* + N(CH3)2*", "face": "Mo(110)", "about": "Part of a network of reactions for the thermal atomic layer deposition of Mo on itself. The slab was cut from the crystal at rev-vdW-DF2's lattice (a = 3.149 Å), and is 6.7 Å thick, with its lowest 50% of atoms held. In rev-vdW-DF2's tests of this slab with Cl, CO and an adatom, a finer k-mesh than the energies' moved an energy of adsorption by up to 0.03 eV (1.5%), a wider cell (where the site was the same) by 0.02 eV (0.8%), and more held layers by 0.02 eV (0.9%), where the percentages are of those energies' mean size. ", "method": "Plane-wave PAW DFT in our DFT code. rev-vdW-DF2 made the structures and vibrations, from starts that learned potentials proposed, and r²SCAN+rVV10, optB88-vdW and RPBE are single points on those structures. optB88-vdW is close kin to rev-vdW-DF2, so their agreement shows little, and RPBE has no dispersion, so it binds large fragments too weakly. A star marks what is adsorbed. Each fragment is alone in its cell on a clean face, where a film that grows is crowded and rough. Energies are electronic, with no zero-point energy unless they say so. The slab is Mo64, with its lowest 32 atoms held, in a cell of 1.12 nm² by 25 Å, with a dipole correction. Its k-mesh is 2×2 shifted for structures and 3×3 for energies, which are extrapolated from a Gaussian smearing of 0.2 eV. Each energy had a search for lower electronic states. rev-vdW-DF2's also tested for a magnet, and the other methods have spin only where it found one. Wavenumbers are with the slab held still, so by the reduced mass the stretch of a bond to one of its atoms is too low, by up to about half where that atom is much the lighter. Reactants and products are each at their lowest found, and apart, from runs that aren't among those timed here. Free molecules and solids were relaxed in rev-vdW-DF2 too, in cells and meshes of their own, and each method has one cutoff for them and the slab. Atoms count as bonded within 1.22 times the sum of their covalent radii plus 0.1 Å, and hollows of different stacking aren't told apart.", "search": "The learned potential PET-MAD began 18 scans and 40 guesses with the bonds half made, and refined the lowest, which it also tried at 24 other places. Another learned potential climbed from 32 copies of the lowest tops. DFT tried 3 of the lowest paths, and a lower one may exist. Moves between sites and conformers are taken to be faster than the step. One calculator jumped between all these structures, which is the likely cause of any warning on its trajectory's energy.", "known_errors": ["Against 15 barriers of small molecules on Ru, Rh, Ir and NiAl, derived from measurements (three are those of functionals that match molecular beams, one of them RPBE), the mean absolute error was 0.41 eV (46% of the mean size) in rev-vdW-DF2, 0.50 (55%) in r²SCAN+rVV10, 0.35 (39%) in optB88-vdW and 0.16 (18%) in RPBE. On average rev-vdW-DF2 put the 7 from the gas 0.56 eV (77%) too low, the 5 splittings on the surface 0.29 eV (31%) too low and the 3 recombinations 0.28 eV (22%) too high. In rev-vdW-DF2, 29 differences between them of over 0.2 eV (0.87 on average) were 58% off, and 86% had the right sign. So rev-vdW-DF2 missed our pass mark (0.2 eV and 25%, with differences under 50% off and 85% right in sign). RPBE met it. Trends between faces are barely tested. No measured case had a halogen, a precursor or a large ligand, or was on Mo or a silicide.", "In all 26 whole reactions that were checked against tabulated enthalpies (of metal halides, carbonyls and RuO₄), all four methods put the way from the gaseous precursor to the film too far uphill, by a mean 1.6 to 1.9 eV a molecule (47% to 57% of the mean size). Their spread doesn't show this error, and how it's shared among the steps is unknown.", "A random 162 steps were searched again on PET-MAD alone, about three times as hard and from another seed. In rev-vdW-DF2 its top was over 0.1 eV lower (about 14% of a typical barrier) in 24, and that much higher in 11. Only 10 of the lower ones were converged saddles that lead to the products, and those were at most 0.5 eV lower.", "As a test of the program alone, VASP made r²SCAN+rVV10 single points on the same structures for 1099 steps of smaller fragments without spin. Its barriers differed from our DFT code's by a mean 0.004 eV (0.6% of their mean size), and by at most 0.03."], "outcome": "On the lowest proposed path DFT couldn't converge this step's saddle, so the barrier is only an estimate, which may be too high or too low. The top is no stationary point: DFT relaxed it with its reacting coordinates held where PET-MAD's path was highest, and with springs on any other bond within the adsorbate that was about to part. ", "reaction_energy_eV": {"rev-vdW-DF2": -0.46, "r²SCAN+rVV10": -0.45, "optB88-vdW": -0.41, "RPBE": -0.43, "range": "0.05 eV, 11% of their mean size (0.05 eV without RPBE)", "signs": "agree"}, "in_rev-vdW-DF2": {"apart": {"Zn(N(CH3)2)(C2H5)*": "Zn to 4 Mo; N to 1 Mo", "Zn(C2H5)*": "Zn to 3 Mo", "N(CH3)2*": "N to 2 Mo"}, "at_the_top": {"bonds_to_the_slab_Å": {"Zn1–Mo(s)": [2.72, 2.75, 2.87], "N13–Mo(s)": [2.11]}, "own_bonds_Å": {"Zn1–C2": 1.98, "C2–C5": 1.53, "Zn1–N13": 2.25, "C9–N13": 1.47, "N13–C14": 1.46}, "bader_charge_e": -0.42, "bader_charges_e": {"Zn1": 0.38, "C2": -0.26, "C5": 0.04, "C9": 0.3, "N13": -1.08, "C14": 0.3}, "work_function_eV": {"clean": 4.84, "with_it": 4.39}, "d_band_centre_of_the_bonded_atoms_when_clean_eV": -0.21, "largest_move_of_a_slab_atom_Å": 0.22, "wavenumbers_cm-1": "22 42 48 66 68 92 116 132 168 179 222 227 234 255 283 318 487 489 613 890 894 926 982 1004 1047 1092 1102 1127 1179 1207 1354 1361 1376 1394 1405 1418 1424 1433 1439 1447 2747 2866 2872 2908 2919 2920 2927 2959 2965 2984 2985", "structure_Å": "Zn1 0.00 0.00 2.29; C2 -0.47 -0.59 4.12; H3 0.24 -0.12 4.82; H4 -1.46 -0.18 4.34; C5 -0.47 -2.11 4.28; H6 -1.18 -2.60 3.59; H7 -0.75 -2.42 5.31; H8 0.52 -2.56 4.08; C9 2.39 1.82 3.10; H10 3.47 2.05 3.17; H11 2.01 1.61 4.12; H12 1.88 2.71 2.71; N13 2.15 0.66 2.23; C14 2.77 -0.52 2.83; H15 3.88 -0.48 2.77; H16 2.48 -0.64 3.89; H17 2.45 -1.46 2.32; Mo(s) -0.27 -1.71 0.00; Mo(s) -1.17 0.88 -0.01; Mo(s) 1.57 0.90 0.21"}}, "notes": ["No barrier was sought between the gas and its adsorbed state."], "run_times": ["a search for a fragment's poses with the learned potential PET-MAD (81 atoms): 680 s on 16 vCPUs (AMD EPYC).", "a search for a step's saddles with the learned potential PET-MAD (81 atoms): 848 s on 16 vCPUs (AMD EPYC).", "rev-vdW-DF2 search for a saddle and its ends in our DFT code, with the learned potential PET-MAD choosing the steps, 2 runs (81 atoms): 264 to 2,480 s each on 16 vCPUs (AMD EPYC).", "rev-vdW-DF2 relaxation of a slab in our DFT code (64 atoms): 29 s on 16 vCPUs (AMD EPYC).", "rev-vdW-DF2 single point on a slab in our DFT code, with a search for lower electronic states, 3 runs (64 to 81 atoms): 20 to 507 s each on 16 vCPUs (AMD EPYC).", "r²SCAN+rVV10 single point on a slab in our DFT code, with a search for lower electronic states, 2 runs (64 to 81 atoms): 166 to 286 s each on 16 vCPUs (AMD EPYC).", "optB88-vdW single point on a slab in our DFT code, with a search for lower electronic states, 2 runs (64 to 81 atoms): 41 to 95 s each on 16 vCPUs (AMD EPYC).", "RPBE single point on a slab in our DFT code, with a search for lower electronic states, 2 runs (64 to 81 atoms): 45 to 72 s each on 16 vCPUs (AMD EPYC).", "searches for saddles and their ends with a learned potential, and not DFT (81 atoms): 28 s on one shared H100.", "rev-vdW-DF2 force constants of an adsorbate by finite differences in our DFT code, 3 runs (81 atoms): 699 to 1,188 s each on 16 vCPUs (AMD EPYC)."]}